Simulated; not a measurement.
{"formula": "K2SmPuTe4", "space_group": "P2/m", "property": "refractive index and optical absorption", "method": {"name": "r²SCAN+rVV10 by independent particles, moved to HSE06's gap, without excitons, local fields, phonons or spin–orbit coupling", "program": "our DFT code", "known_error": "We have no test on magnets or with 4f electrons held in the core, and in our tests on 54 other crystals with direct gaps over 1.2 eV, it missed the refractive index measured below the gap by 3% on average."}, "notes": ["Spin–orbit coupling, which is left out, splits a partly filled f shell, and may change the gap and this spectrum markedly.", "The onsets share the error of HSE06's gap. We have no test on such magnets, and in our tests on four magnetic dioxides of actinides HSE06 missed the measured gap by 0.3 eV on average.", "The remaining notes are on the crystal's structure and ground state.", "Sm is calculated as trivalent, with its 4f electrons held in the core, so their moment and levels are left out. Its PAW file is pslibrary's, regenerated with an added f projector that was set by agreement with VASP.", "Sm's empty 4f level may really lie below the conduction band, and narrow the gap.", "A partly filled 5f shell has several states in r²SCAN, and a calculation can end in one that is up to 0.1 eV per atom above the lowest, with another gap and another ranking of the magnetic orders.", "With moments on an open 5f shell, the gap in r²SCAN+rVV10 was typically one to two thirds of HSE06's in our tests, both without spin–orbit coupling, which may narrow them.", "The ground state's values with spin–orbit coupling are our DFT code's without it, plus the changes that VASP finds in r²SCAN, since our DFT code can't add it with our PAW files that hold 4f electrons in the core.", "r²SCAN+rVV10 can choose the wrong magnetic order, or give one to a crystal that really has none."], "caution": "Some of these results are doubtful; see the notes after them.", "structure": {"cell": {"a": 7.92, "b": 4.547, "c": 8.484, "beta": 108.04}, "sites": [["K", "1a", 0, 0, 0], ["K", "1e", 0.5, 0.5, 0], ["Sm", "1f", 0, 0.5, 0.5], ["Pu", "1g", 0.5, 0, 0.5], ["Te", "2m", 0.237, 0, 0.7154], ["Te", "2n", 0.2604, 0.5, 0.2852]], "relaxed_in": "r²SCAN+rVV10", "starting_structure": "a calculated one from the Alexandria database"}, "values": {"refractive_index_at_long_wavelengths": 2.44, "electronic_permittivity": 5.94, "refractive_index_at_589_nm": 2.74, "refractive_index_at_589_nm_by_polarisation": {"nearly perpendicular to the ab plane": 2.46, "at 5° from a": 2.81, "along b": 2.95}, "birefringence_at_long_wavelengths": 0.217, "birefringence_at_589_nm": 0.485, "abbe_number": null, "onset_of_direct_absorption_at_1_per_μm_eV": 1.99, "onset_above_band_gap_eV": 0.11, "onset_of_direct_absorption_at_10_per_μm_eV": 2.67, "direct_absorption_at_589_nm_per_μm": 1.6, "efficiency_of_an_ideal_solar_cell_0.5_μm_thick_by_direct_absorption_percent": 20.1}, "ground_state": {"method": "r²SCAN+rVV10", "program": "our DFT code", "energy_above_hull_meV_per_atom": 0, "magnetic_order_without_4f_moments": "antiferromagnetic"}, "notes_on_the_results": {"notes": ["Every transition is moved up by 0.95 eV, which makes the least direct gap 1.88 eV, as in HSE06. That is also its band gap.", "The transition across r²SCAN+rVV10's least direct gap is forbidden or nearly so: its Kane energy 2|p|²/m is under 0.01 eV. The first transition at that point whose mean Kane energy is 1 eV or more lies 1.52 eV higher.", "Some polarisation reaches 1 per μm at 1.92 eV, and at 2.60 eV all of them do, a spread of 0.69 eV. The first polarisation lies at 5° from a and the last perpendicular to the ab plane, 87° apart. In between, the strongest absorption falls back to 1.2 per μm, at 2.27 eV.", "Up to 9 eV, the mean ε₂, smoothed by 0.1 eV, has peaks of 6.8 at 3.7 eV and 8.4 at 6.4 eV.", "Light of 589 nm lies above the direct gap, so the index there is the real part of a complex one, which we haven't tested and which can change fast with the wavelength. The mean index rises by 0.2809 from 656 to 486 nm, for an Abbe number of 6.2, which doesn't count, since the crystal absorbs at or near those wavelengths.", "Sunlight (AM1.5G) offers 17.4 mA/cm² above the band gap of 1.88 eV, of which a film 500 nm thick on a mirror, with no reflection at its front, absorbs 13.9. With only the radiative loss of a perfect absorber with that gap, a film's efficiency would be 20.1%. That is as uncertain as the absorption near the edge.", "The shift exceeds the gap that it corrects, so the strength of the absorption near the edge is uncertain. Where that absorption is strong, the index is uncertain too, even at long wavelengths. In a magnet one shift for all transitions is crude, and those within an ion's own shell, which colour many such crystals, are missing. With Pu, spin–orbit coupling could lower the edge by anything from almost nothing to about 1.2 eV, and no value from this spectrum is corrected for that. If p, d or f levels of Pu and Te form a band edge, spin–orbit coupling mixes them, which can brighten a weak or forbidden transition, though not one that parity forbids, and can shrink the spread between polarisations. The 4f electrons of Sm are held in the core, so every transition from or to them is missing, and the real crystal can absorb light below these onsets. r²SCAN+rVV10 misplaces the f levels of Pu, so the transitions from or to them are unreliable.", "The remaining notes are on the crystal's structure and ground state.", "The ground state's moments on plutonium are the spins alone, without the orbital moments that spin–orbit coupling brings. The real moments on plutonium, and their order, may be quite different, or they may vanish."]}, "run_times": {"this_property": ["Our DFT code, HSE06 single point with band energies (16 atoms, 16 k-points, bands at 6 k-points, spin-polarised): 25 min on 16 vCPUs (Intel Xeon).", "Our DFT code, HSE06 single point with band energies (16 atoms, 16 k-points, bands at 6 k-points, spin-polarised): 14 min on 32 vCPUs (Intel Xeon).", "Our DFT code, PBEsol+U single point, 2 runs (16 atoms, 6 k-points, spin-polarised): 34 s to 2.0 min each on 4 vCPUs (Intel Xeon).", "Our DFT code, PBEsol+U search for the lowest filling of the orbitals (16 atoms, 6 k-points, spin-polarised, light settings): 5.1 min on 4 vCPUs (Intel Xeon).", "Our DFT code, r²SCAN+rVV10 single point with independent-particle optics, 2 runs (16 atoms, 64 k-points, spin-polarised): 4.0 min (1 k-point for the optics, 62 empty bands) and 72 min (133 empty bands, k·p interpolation between the k-points) on 16 vCPUs (Intel Xeon).", "Together these used 35 vCPU-hours."]}}